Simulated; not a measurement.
{"formula": "Sc4V2Ge3C3", "space_group": "C2/c", "property": "relaxed structure and formation energy", "method": {"name": "r²SCAN", "program": "dft", "known_error": "On alloys and other crystals with few anions or none in our tests, it missed measured formation enthalpies by 0.05 eV per atom and volumes by 1.5% on average. Its competing phases and elements may have used any of our builds. Put on one zero, their energies agreed within 0.13 meV per atom in nine of ten, but about one magnetic run in fifty ended in another state."}, "notes": ["A learned potential took the relaxation's first steps, and DFT finished it. No distortion of lower symmetry was looked for, except any that an order of spins or orbitals brings, so the crystal may be unstable against one.", "The hull is built from a list of measured and predicted phases of these elements, in the same method. Most of those were relaxed by a learned potential and then loosely by DFT, which in a few left the potential's cell as it was.", "In our tests the cohesive energies of 22 transition metals missed by 0.4 eV per atom on average, and a compound carries its elements' errors in proportion.", "The states at the Fermi level are averaged over about 0.1 eV.", "A label such as Sc1 counts that element's sites, in the structure's order.", "The formation energy is relative to hcp Sc (ferromagnetic in r²SCAN, unlike the real metal; the moments lower that metal by about 40 meV per Sc atom), bcc V, diamond Ge and graphite.", "Our list of phases has no other structure of this formula, so none was compared."], "values": {"formation_energy_eV_per_atom": -0.738, "energy_above_hull_meV_per_atom": 28, "cohesive_energy_eV_per_atom": 5.73, "band_gap_eV": 0.0, "states_at_fermi_level_per_eV_per_atom": 0.44, "unenhanced_sommerfeld_coefficient_mJ_per_K2_per_mol_of_atoms": 1.04, "density_g_per_cm3": 5.09, "volume_Å3_per_atom": 14.55, "magnetic_order": "none", "dimensions_of_bonding": 3, "is_polar": false, "nearest_neighbours_Å": {"V–C": 2.01, "Sc–C": 2.27, "Ge–Ge": 2.6}, "neighbours": {"Sc1 and Sc2": "3 C at 2.27 to 2.32 Å, 3 Ge at 2.83 to 2.88 Å, 4 V at 2.93 to 3.31 Å and 5 Sc at 3.12 to 3.29 Å", "V": "3 C (1 at 2.01, 1 at 2.02 and 1 at 2.06 Å), 3 Ge (1 at 2.71, 1 at 2.72 and 1 at 2.74 Å), 1 V at 2.75 Å and 8 Sc at 2.93 to 3.31 Å", "Ge1 and Ge2": "2 Ge at 2.60 to 2.61 Å, 2 V at 2.71 to 2.74 Å and 4 Sc at 2.83 to 2.88 Å", "C1": "2 V at 2.06 Å and 4 Sc at 2.27 Å [CV₂Sc₄ octahedron, angles 85 to 95°]", "C2": "2 V at 2.01 and 2.02 Å (86° apart) and 4 Sc (2 at 2.27, 1 at 2.31 and 1 at 2.32 Å) [CV₂Sc₄ octahedron, angles 85 to 100°]"}, "lowest_mixture_of_other_formulas": [{"formula": "ScGe", "space_group": "Cmcm", "share_of_atoms": 0.5, "formation_energy_eV_per_atom": -0.895, "structure_is_from": "the Materials Project"}, {"formula": "ScVC2", "space_group": "P6_3/mmc", "share_of_atoms": 0.333, "formation_energy_eV_per_atom": -0.65, "structure_is_by_analogy": true}, {"formula": "V6C5", "space_group": "P3_112", "share_of_atoms": 0.153, "formation_energy_eV_per_atom": -0.662, "structure_is_from": "the Materials Project"}, {"formula": "C", "share_of_atoms": 0.014}], "energy_above_that_mixture_meV_per_atom": 28}, "structure": {"cell": {"a": 9.612, "b": 5.584, "c": 13.422, "beta": 104.17}, "sites": [["Sc", "8f", 0.1169, 0.0755, 0.0978], ["Sc", "8f", 0.2124, 0.0872, 0.4022], ["V", "8f", 0.0613, 0.4132, 0.9246], ["Ge", "4e", 0, 0.8518, 0.25], ["Ge", "8f", 0.1353, 0.4493, 0.2482], ["C", "4c", 0.25, 0.25, 0], ["C", "8f", 0.0762, 0.2711, 0.5001]], "relaxed_in": "r²SCAN", "before_relaxation": {"source": "a calculated one from the Open Quantum Materials Database", "space_group": "C2/c", "cell": {"a": 9.585, "b": 5.583, "c": 13.525, "beta": 103.98}, "sites": [["Sc", "8f", 0.1165, 0.0754, 0.0968], ["Sc", "8f", 0.213, 0.086, 0.4031], ["V", "8f", 0.0612, 0.4137, 0.9246], ["Ge", "4e", 0, 0.8504, 0.25], ["Ge", "8f", 0.1384, 0.441, 0.2482], ["C", "4c", 0.25, 0.25, 0], ["C", "8f", 0.0766, 0.2701, 0.5002]]}}, "notes_on_the_results": {"notes": ["Through its 3 C, each Sc shares edges with 2 Sc and 1 V, and corners with 5 Sc (Sc–C–Sc 87 to 180°) and 4 V. Through its 3 C, V shares edges with 2 Sc and 1 V, and corners with 8 Sc and 1 V (V–C–V 180°). That count leaves out Ge.", "No lower state came from starting with parallel or opposed spins. The first, coarse run had moments, which died in the relaxation."]}, "run_times": {"relaxation_and_ground_state": ["The learned potential PET-OMat, first guess at the structure, which DFT may not use (24 atoms): 13 s on 4 vCPUs (Intel Xeon).", "r²SCAN single point (24 atoms, 30 k-points, spin-polarised): 37 s on 4 vCPUs (Intel Xeon).", "r²SCAN single point, 10 runs: from 14 s (24 atoms, 144 k-points, light settings) to 1.7 min (48 atoms, 72 k-points, spin-polarised, light settings) on 16 vCPUs, summing to 7.1 min.", "r²SCAN relaxation, 2 runs (24 atoms, 120 k-points, spin-polarised, 6 steps): 75 to 92 s each on 16 vCPUs (Intel Xeon).", "r²SCAN single point with band energies (24 atoms, 144 k-points, bands at 215 k-points): 56 s on 16 vCPUs (Intel Xeon).", "Together these used 2.9 vCPU-hours."]}}